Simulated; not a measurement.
{"formula": "Ti2IrAl3", "space_group": "P6_3/mmc", "property": "magnetic moments under pressure", "method": {"name": "r²SCAN, from cells of slightly less and more volume with the shape and atoms relaxed, at 0 K", "program": "dft", "known_error": "In our tests of r²SCAN on three strongly magnetic metals, the net moment's fall with pressure was within 12% of the measured one in two of them, but three times too small in YFe₂, and in 29 crystals whose d ln m/d ln V was 1 or more, another meta-GGA found no magnetic order in half, and typically differed by a factor of two in the rest."}, "notes": ["The values leave out spin–orbit coupling.", "The remaining notes are on the crystal's structure and ground state.", "r²SCAN can give a metal moments that are too large, or that the real one lacks, and can choose the wrong order."], "structure": {"cell": {"a": 5.141, "c": 8.12}, "sites": [["Ti", "4f", "1/3", "2/3", 0.0646], ["Ir", "2a", 0, 0, 0], ["Al", "6h", 0.8314, 0.6628, 0.25]], "relaxed_in": "r²SCAN", "starting_structure": "a calculated one, made by putting other elements into a structure from the Materials Project or the Crystallography Open Database and relaxing it with the learned potential PET-OMat"}, "values": {"log_moment_slope_with_log_volume": 1.97, "hydrostatic_bulk_modulus_GPa": 149}, "ground_state": {"method": "r²SCAN", "program": "dft", "energy_above_hull_meV_per_atom": 56, "magnetic_order": "ferromagnetic"}, "notes_on_the_results": {"notes": ["With 2% less and more volume (steps of 0.02 in ln V), and the shape and atoms relaxed, in the same magnetic order, the pressure changes by +3.10 and −2.86 GPa, which is a bulk modulus of 149 GPa. Each 1% of volume changes a by 0.38% and c by 0.24%.", "The integral of the spin density's size, which is 0.44 μB per atom, changes by −4.35% when squeezed and by +3.53% when stretched, so d ln m/d ln V is 1.97. The net moment changes by −0.094 and +0.072 μB per formula unit."]}, "run_times": {"this_property": ["r²SCAN relaxation in a fixed cell, 5 runs (12 atoms, 600 k-points, spin-polarised): from 14 s (1 step) to 21 s (3 steps) on 16 vCPUs (AMD EPYC), summing to 92 s."]}}